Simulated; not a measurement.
{"film": "amorphous InGaZnO₄ (cooled at 270 K/ps)", "defect": "an oxygen vacancy", "method": "Plane-wave PAW DFT in VASP 6.6.1, with the potentials In_d, Ga_d_GW, Zn, O and H, at 450 eV, in a periodic amorphous cell of about 72 metal atoms, made self-consistent at the one k-point (¼, ¼, ¼). Each run begins with a rough one in PBEsol, which in a charged cell gives a BRMIX warning, as it starts from neutral atoms. Every run is a single point at a structure that r²SCAN relaxed in our DFT code, in a cell that a learned potential had quenched. A defect's structure is a minimum from a search about one site. It needn't be the lowest there, nor its charge the stable one. The cell has one defect for about 100 O, and a uniform background cancels any charge. Its O are matched to the perfect film's by the least movement, which also names any vacant site, and a distance from the defect is from the nearest of that site and its H. r²SCAN and LAK are meta-GGAs, and HSE06 is a screened hybrid. A quadrupole coupling, as NMR sees it, is C_Q = eQV_zz/h, where V_zz is the largest principal value in size of the electric field gradient at the nucleus, with the atoms at rest and no spin. η is that tensor's asymmetry, from 0 to 1, and near 1 the sign of C_Q means little. Q is 2.85783 for ²H, −25.58 for ¹⁷O, 772 for ¹¹⁵In, 107 for ⁷¹Ga and 122 for ⁶⁷Zn, in mb (Pyykkö, Mol. Phys. 116, 1328, 2018), the last good to 8%. The cores are frozen, so their polarisation is left out. The atoms described are any H, any hydroxyl's O, the nearest metal to any H on metal and, where electrons are trapped, the nearby metal or pair of metals whose spheres gain most s electrons in r²SCAN. Beside an H, those must also match the metals that hold the electrons in our DFT code. If that leaves no O or no metal, the most changed one is added, which is that within 4 Å whose 1s level the defect moves most, up or down. In, Ga and Zn count as bonded to O within 2.65, 2.35 and 2.5 Å, and to H within 2.45, 2.2 and 2.25, and H to O within 1.3.", "film's_making": "The film is modelled by 8 cubic, periodic and stoichiometric cells of 168 atoms, with no surface and no hydrogen of their own. A learned potential cooled each from a melt, at 270 K/ps from 1,900 to 700 K, at no pressure. r²SCAN relaxed the cells to zero pressure, though a cube keeps a shear stress of about 1 GPa, and aged them: it put a vacancy (neutral, and +2) or a proton at each O, or a hydride beside each metal atom, relaxed, undid that and relaxed again, and kept any form that was over 0.04 eV lower with no O–O or metal–metal bond. A wider search can still find lower ones. A sputtered or ALD film isn't made so, and its structure may differ.", "known_errors": "Against PySCF's r²SCAN with all electrons in 11 small molecules, the gradients at In, Ga and Zn were on average 10 to 12% too small with the usual potentials, and 2 to 4% with semicore ones, which free the next s and p shells. With either they were about 4% too small at O, and 3% too large at H. In four cells of amorphous InGaZnO₄, semicore potentials raised In's by 10%, Ga's by 9% and Zn's by 4%. No value here is corrected for that. In five defects' cells with the usual potentials, a cutoff of 600 eV or four k-points moved an element's in r²SCAN by under 1% on average. No larger cell was tried, and no second code has repeated a film.", "lab_check": "Against seven measured couplings of Zn, Ga and O in crystalline oxides and hydroxides, r²SCAN's median miss was 20%, which misses our bar of 15%, LAK's 20% and HSE06's 18%. r²SCAN's were 20 to 26% too small at three Ga, 43% at the one Zn, and up to 17% too large at three O. With semicore potentials, which we tried afterwards, its median miss was 18%. We found none at In or H, or in a film.", "series": "Quadrupole couplings: oxygen vacancies in amorphous InGaZnO₄ (cooled at 270 K/ps)", "cell": {"name": "cell 5, site 145", "atoms_with_no_defect": "In24 Ga24 Zn24 O96", "side_Å": 12.91, "film's_density_g/cm³": 5.75}, "charge": "0", "metals_about_the_vacant_site_in_the_perfect_film": "In2Ga", "atoms_within_4_Å_of_the_defect_or_described_below,_by_their_numbers_in_this_cell,_xyz_in_Å": "the vacant site: 0.00 0.00 0.00; Ga 29: 0.23 1.62 0.53; In 10: -1.81 -0.20 -0.77; In 19: 1.62 -1.39 -1.37; O 108: 0.40 2.14 -1.49; O 147: 1.53 -2.07 0.63; O 133: -1.51 -2.33 -0.60; Zn 52: -0.45 -2.65 0.97; O 127: 0.29 0.97 2.72; In 6: 1.60 -0.81 2.46; O 121: -1.34 -0.13 -2.82; Ga 36: -0.09 1.21 -2.97; O 104: 1.89 2.56 0.74; O 155: -1.01 3.02 0.75; O 165: -0.18 -1.80 2.77; O 93: -2.55 1.78 -1.22; O 142: 1.39 0.02 -3.06; O 87: 3.38 -0.17 -1.20; Zn 70: -1.19 -0.16 3.43; Ga 42: -2.78 2.51 0.43; O 156: 0.60 -2.62 -2.65; O 126: 3.32 0.17 1.84; In 22: 3.58 1.46 0.13", "nuclei": [{"nucleus": "¹⁷O of atom 147", "is": "the most changed O within 4 Å", "neighbours_(and_how_many_O_each_metal_has)": "Zn at 2.09 Å (4 O), In at 2.11 Å (5 O), In at 2.19 Å (6 O), In at 2.22 Å (5 O)", "from_the_defect_Å": 2.65, "in_the_perfect_film": "Zn at 2.07 Å (4 O), In at 2.12 Å (6 O), In at 2.15 Å (6 O), In at 2.17 Å (5 O)", "moved_from_there_Å": 0.15, "in_the_perfect_film_in_r²SCAN": {"C_Q_MHz": 1.6, "η": 0.71}, "C_Q_MHz": {"r²SCAN": 2.43, "LAK": -2.3, "HSE06": 2.6}, "η": {"r²SCAN": 0.95, "LAK": 0.99, "HSE06": 0.88}}, {"nucleus": "⁷¹Ga of atom 29", "is": "a metal with a share of the trapped electrons", "neighbours": "O at 1.89, 1.92, 2.09 and 2.28 Å; nearest metal In at 3.01 Å", "from_the_defect_Å": 1.72, "in_the_perfect_film": "O at 1.86, 1.86, 1.87, 2.16 and 2.18 Å; nearest metal In at 3.02 Å", "moved_from_there_Å": 0.17, "s_electrons_gained_in_r²SCAN": 0.09, "in_the_perfect_film_in_r²SCAN": {"C_Q_MHz": 24.7, "η": 0.47}, "C_Q_MHz": {"r²SCAN": 16.9, "LAK": 18.0, "HSE06": 17.5}, "η": {"r²SCAN": 0.41, "LAK": 0.51, "HSE06": 0.44}}, {"nucleus": "¹¹⁵In of atom 10", "is": "a metal with a share of the trapped electrons", "neighbours": "O at 2.11, 2.15, 2.17 and 2.18 Å; nearest metal Ga at 3.03 Å", "from_the_defect_Å": 1.98, "in_the_perfect_film": "O at 2.08, 2.11, 2.11, 2.15 and 2.18 Å; nearest metal Ga at 3.18 Å", "moved_from_there_Å": 0.26, "s_electrons_gained_in_r²SCAN": 0.07, "in_the_perfect_film_in_r²SCAN": {"C_Q_MHz": 222, "η": 0.68}, "C_Q_MHz": {"r²SCAN": -122, "LAK": -112, "HSE06": -129}, "η": {"r²SCAN": 0.37, "LAK": 0.62, "HSE06": 0.47}}], "other_atoms_within_4_Å": {"columns": "the atom (and its neighbours), its distance from the defect in Å, C_Q in MHz in the perfect film in r²SCAN, the same here in r²SCAN, LAK and HSE06, and η here in r²SCAN", "rows": ["In 19 (5 O, was 6 O) 2.54 -161 274 271 289 0.76", "O 108 (InGa2) 2.64 4.62 5.01 4.64 5.18 0.42", "O 133 (In2Zn) 2.84 4.83 4.89 4.64 5.04 0.70", "Zn 52 (4 O) 2.86 20.9 24.1 24.6 24.5 0.68", "O 127 (InGa2Zn) 2.90 2.90 3.00 2.86 2.95 0.71", "In 6 (5 O) 3.04 367 -364 -362 -387 1.00", "O 121 (In2Ga) 3.13 4.25 4.45 4.19 4.61 0.57", "Ga 36 (4 O) 3.21 17.0 18.2 18.4 19.1 0.48", "O 104 (InGaZn) 3.27 6.32 6.51 6.17 6.71 0.40", "O 155 (InGa2) 3.28 4.62 4.46 4.18 4.56 0.44", "O 165 (InZn3) 3.31 1.78 1.92 1.74 2.04 0.88", "O 93 (InGaZn) 3.34 4.74 4.29 4.04 4.40 0.66", "O 142 (In3Ga) 3.36 2.00 1.98 1.86 2.08 0.72", "O 87 (In3Ga) 3.59 1.06 1.27 1.26 1.29 0.75", "Zn 70 (4 O) 3.64 42.6 43.5 44.3 44.1 0.75", "Ga 42 (4 O) 3.77 15.4 14.8 14.9 15.4 0.75", "O 156 (In3) 3.78 4.82 4.63 4.26 4.84 0.35", "O 126 (In2Ga) 3.80 3.28 3.05 2.85 3.23 0.74", "In 22 (5 O) 3.86 -103 77 76 82 0.88"]}, "run_times": ["r²SCAN ground state, with core levels and field gradients, in VASP, 2 runs (167 to 168 atoms): 610 to 769 s each on 16 vCPUs (AMD EPYC, Intel Xeon).", "LAK ground state, with core levels and field gradients, in VASP (167 atoms): 1,006 s on 16 vCPUs (AMD EPYC).", "HSE06 ground state, with core levels and field gradients, in VASP (167 atoms): 3,292 s on 16 vCPUs (AMD EPYC)."]}